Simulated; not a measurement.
{"reaction": "Co(nacnac)2 → Co(nacnac) + nacnac", "what": "Loss of nacnac from bis(N,N'-dimethyl-2,4-pentanediiminato)cobalt as a radical, in the gas", "ligands": {"nacnac": "N,N'-dimethyl-2,4-pentanediiminato"}, "about": "Each species is calculated as one uncharged molecule in vacuum, in its lowest form found, whatever its form in a real solid, liquid or vapour. Molecules are chosen to fill series, and some have never been made.", "series": ["Loss of nacnac from M(nacnac)2 as a radical, in the gas", "Loss of X from CoX2 as a radical, in the gas"], "method": {"program": "The DFT code, in Gaussian basis sets, with all electrons and scalar relativity (X2C).", "structures": "Shapes, conformers and spins were searched with the learned potential OrbMol-v2. The lowest few of each spin were then relaxed in PBE0-D3(BJ), which also gave the harmonic vibrations. That used x2c-TZVPPall on C and H, and the energies' basis on other atoms.", "energies": "Single points on those structures, each with a search for lower electronic states, in x2c-TZVPPall (quadruple zeta from K on) with added diffuse functions, and with no counterpoise correction. Open shells are unrestricted, and so is a singlet where that lowers it. Each species has the spin that is lowest in ωB97M-V, which is the main method. ωB97M(2) is a double hybrid. Its second-order term can fail badly for a partly filled d shell, above all in the first row.", "thermal_terms": "An ideal gas at 1 bar, of rigid rotors with PBE0-D3(BJ)'s unscaled harmonic vibrations. The entropy of modes under about 100 cm⁻¹ is damped by Grimme's formula. Only one conformer counts, so entropies and free energies of floppy molecules are rough. All the methods share these terms, and the spin–orbit shift.", "charges_and_bond_orders": "Intrinsic charges and spin populations come from the DFT code's own form of intrinsic atomic orbitals, and bond orders are Wiberg–Mayer indices in similar orbitals.", "spin_orbit_coupling": "Only degenerate radicals' first-order lowering is counted, from their PBE0 orbitals, or for a free atom from the DFT code's built-in PBE atom."}, "check_against_measurements": "This reaction counts as unchecked, as the check had too few cases like it. On 30 measured transition metals' bond enthalpies (nearly all to F, Cl or methyl, and none of them to Zr or Hf), ωB97M-V is off by a mean of 18 kJ/mol (4.8%), and passes the marks that were set beforehand.", "check_of_the_search": "Of 139 random reactions that were searched again, with 2.5 times the effort and other random starts, 0 of 263 species and 2 of 32 saddles came out over 4 kJ/mol lower. The largest fall in a barrier was 41 kJ/mol (13%). The reaction enthalpies moved by a mean of 0.1 kJ/mol (0.04%). That leaves out 1 whose repeat hadn't ended.", "products_less_reactants": {"enthalpy_at_298_K_kJ_per_mol": {"ωB97M-V": 426.0, "PBE0-D3(BJ)": 428.5, "r²SCAN-D4": 418.1, "ωB97M(2)": 411.7}, "agreement": "The 4 values agree on its sign. They span 17 kJ/mol, or 4% of ωB97M-V's.", "its_parts_kJ_per_mol": {"ωB97M-V electronic energy": 438.7, "spin–orbit shift": 0.0, "PBE0-D3(BJ) zero-point energy": -13.6, "heating to 298 K": 0.9}, "PBE0-D3(BJ)_entropy_at_298_K_J_per_mol_K": 221, "ωB97M-V_Gibbs_energy_at_1_bar_kJ_per_mol": {"298 K": 360, "500 K": 313, "700 K": 267}, "D3(BJ)_dispersion's_part_of_PBE0's_value_kJ_per_mol": 28.0}, "the_broken_bond_in_PBE0-D3(BJ)": {"ligand": "nacnac", "binds": "by 2 of its 2 possible donor atoms", "distances_Å": {"Co–N": [1.955, 1.955]}, "sum_of_those_bonds'_orders": 0.74, "ligand's_intrinsic_charge_e": -0.61, "ligand's_Bader_charge_e": -0.62, "electronic_energy_to_part_the_unrelaxed_fragments_kJ_per_mol": 502, "their_relaxation_afterwards_kJ_per_mol": {"the rest": -21, "the ligand": -40}}, "ceilings_on_the_rate": {"method": "A rough ceiling, as no path was searched: the equilibrium constant, times the rate at which the two products would rejoin if every collision of hard spheres 5 Å across did so, and at most kT/h. A barrier to rejoining, a change of spin or the need to line up makes the real rate lower, perhaps by powers of ten. It's the forward rate alone, in the high-pressure limit, so a small molecule at a reactor's pressure can be far slower, and a surface far faster. The rates aren't checked against measurements, and an error of 10 kJ/mol changes one 8-fold at 300 °C. The methods share their entropies, whose error can be tenfold too, and isn't in the spread.", "200 °C": {"log10_of_the_rate_per_s": {"ωB97M-V": -25.6, "PBE0-D3(BJ)": -25.9, "r²SCAN-D4": -24.8, "ωB97M(2)": -24.0}, "spread_across_methods_in_powers_of_ten": 1.9, "in_ωB97M-V": {"set_by": "the products' parting", "ΔH_kJ_per_mol": 425, "log10_of_the_prefactor_of_exp(−ΔH/RT)_per_s": 21.2}}, "300 °C": {"log10_of_the_rate_per_s": {"ωB97M-V": -17.4, "PBE0-D3(BJ)": -17.6, "r²SCAN-D4": -16.7, "ωB97M(2)": -16.1}, "spread_across_methods_in_powers_of_ten": 1.5, "in_ωB97M-V": {"set_by": "the products' parting", "ΔH_kJ_per_mol": 424, "log10_of_the_prefactor_of_exp(−ΔH/RT)_per_s": 21.2}}, "400 °C": {"log10_of_the_rate_per_s": {"ωB97M-V": -11.6, "PBE0-D3(BJ)": -11.8, "r²SCAN-D4": -11.0, "ωB97M(2)": -10.5}, "spread_across_methods_in_powers_of_ten": 1.3, "in_ωB97M-V": {"set_by": "the products' parting", "ΔH_kJ_per_mol": 422, "log10_of_the_prefactor_of_exp(−ΔH/RT)_per_s": 21.2}}}, "species": [{"species": "Co(nacnac)2", "name": "bis(N,N'-dimethyl-2,4-pentanediiminato)cobalt", "formula": "C14H26CoN4", "spin": "quartet", "⟨S²⟩_in_ωB97M-V": 3.763, "spins_tried": ["doublet", "quartet"], "electronic_energies_of_other_low_spins_over_this_one_kJ_per_mol": {"broken-symmetry doublet (a mixture of spins, with ⟨S²⟩ = 0.95 in ωB97M-V)": {"ωB97M-V": 59.9, "PBE0-D3(BJ)": 63.8, "r²SCAN-D4": 33.1, "ωB97M(2)": 12.6}}, "starts_relaxed": {"by the learned potential": 66, "by DFT, until clearly higher": 2}, "in_PBE0-D3(BJ)": {"bonds_to_the_centre": [{"ligand": "nacnac", "count": 2, "binds": "by 2 of its 2 possible donor atoms", "distances_Å": {"Co–N": [1.955, 1.955]}, "sum_of_those_bonds'_orders": 0.74, "ligand's_intrinsic_charge_e": -0.61}], "angles_degrees": {"N–Co–N": [97, 116]}, "centre's_charge_e": {"intrinsic": 1.23, "Bader": 1.24}, "centre's_intrinsic_spin_population": 2.62, "dipole_moment_D": 0.0, "highest_filled_level_eV": -4.9, "orbital_gap_eV": 4.64, "zero_point_energy_kJ_per_mol": 1017.3, "entropy_at_298_K_J_per_mol_K": 663, "strongest_harmonic_infrared_bands_[cm⁻¹,km/mol]": [[1426, 350], [1543, 846], [1582, 337], [1618, 508], [3001, 331]], "atoms_Å": "Co 0.000 0.000 0.000; C 3.355 -2.275 1.409; C 2.502 -1.276 0.678; N 1.201 -1.256 0.896; C 0.626 -2.197 1.831; C 3.165 -0.411 -0.206; C 2.637 0.608 -1.013; C 3.616 1.369 -1.862; N 1.357 0.924 -1.062; C 0.926 1.995 -1.931; H 3.271 -2.145 2.491; H 4.402 -2.174 1.131; H 3.037 -3.297 1.189; H 0.788 -3.239 1.534; H 1.024 -2.078 2.846; H -0.451 -2.034 1.881; H 4.234 -0.550 -0.275; H 4.629 1.000 -1.718; H 3.364 1.283 -2.922; H 3.599 2.435 -1.620; H -0.154 2.112 -1.840; H 1.148 1.796 -2.986; H 1.385 2.957 -1.674; C -3.814 -1.159 -1.591; C -2.738 -0.499 -0.772; N -1.475 -0.797 -1.006; C -1.153 -1.751 -2.043; C -3.164 0.410 0.207; C -2.399 1.166 1.109; C -3.158 2.062 2.048; N -1.082 1.130 1.172; C -0.398 1.954 2.144; H -3.684 -0.942 -2.654; H -4.801 -0.818 -1.288; H -3.776 -2.246 -1.484; H -1.585 -2.741 -1.854; H -1.493 -1.427 -3.034; H -0.070 -1.871 -2.091; H -4.234 0.549 0.278; H -2.860 3.106 1.919; H -2.952 1.802 3.090; H -4.229 1.987 1.881; H 0.676 1.794 2.050; H -0.679 1.709 3.175; H -0.587 3.024 1.996"}}, {"species": "Co(nacnac)", "name": "(N,N'-dimethyl-2,4-pentanediiminato)cobalt", "formula": "C7H13CoN2", "spin": "triplet", "⟨S²⟩_in_ωB97M-V": 2.077, "spins_tried": ["singlet", "triplet", "quintet"], "electronic_energies_of_other_low_spins_over_this_one_kJ_per_mol": {"quintet": {"ωB97M-V": 52.3, "PBE0-D3(BJ)": 34.1, "r²SCAN-D4": 53.4, "ωB97M(2)": 73.9}, "broken-symmetry singlet (a mixture of spins, with ⟨S²⟩ = 0.85 in ωB97M-V)": {"ωB97M-V": 58.2, "PBE0-D3(BJ)": 56.1, "r²SCAN-D4": 53.0, "ωB97M(2)": 44.3}}, "starts_relaxed": {"by the learned potential": 58, "by DFT, until clearly higher": 3}, "in_PBE0-D3(BJ)": {"bonds_to_the_centre": [{"ligand": "nacnac", "count": 1, "binds": "by 2 of its 2 possible donor atoms", "distances_Å": {"Co–N": [1.87, 1.87]}, "sum_of_those_bonds'_orders": 0.95, "ligand's_intrinsic_charge_e": -0.62}], "angles_degrees": {"N–Co–N": [111]}, "centre's_charge_e": {"intrinsic": 0.62, "Bader": 0.64}, "centre's_intrinsic_spin_population": 1.94, "dipole_moment_D": 0.43, "highest_filled_level_eV": -4.45, "orbital_gap_eV": 3.41, "zero_point_energy_kJ_per_mol": 507.3, "entropy_at_298_K_J_per_mol_K": 449, "strongest_harmonic_infrared_bands_[cm⁻¹,km/mol]": [[1374, 1236], [1405, 312], [1498, 143], [1566, 186], [3008, 163]], "atoms_Å": "Co 0.000 0.000 0.000; C 4.044 0.671 -0.472; C 2.641 0.131 -0.502; N 1.692 0.776 0.171; C 2.035 1.978 0.900; C 2.437 -1.039 -1.257; C 1.284 -1.793 -1.542; C 1.469 -2.982 -2.446; N 0.067 -1.527 -1.076; C -1.038 -2.380 -1.457; H 4.717 0.037 -1.045; H 4.088 1.680 -0.890; H 4.422 0.735 0.552; H 2.757 1.785 1.702; H 1.139 2.392 1.359; H 2.459 2.754 0.253; H 3.334 -1.416 -1.729; H 2.512 -3.092 -2.734; H 1.149 -3.905 -1.956; H 0.872 -2.882 -3.357; H -0.908 -3.409 -1.105; H -1.959 -1.998 -1.018; H -1.184 -2.417 -2.542"}}, {"species": "nacnac", "name": "the neutral radical of the N,N'-dimethyl-2,4-pentanediiminato ligand", "formula": "C7H13N2", "smiles": "C[N]C(C)=CC(C)=NC", "spin": "doublet", "⟨S²⟩_in_ωB97M-V": 0.799}], "run_times": ["search over shapes, conformers and spins, with the learned potential OrbMol-v2, 3 runs (22 to 45 atoms): 84 to 1,103 s each on 4 vCPUs (AMD EPYC).", "PBE0-D3(BJ) relaxations and vibrations, in the DFT code (45 atoms): 14,319 s on 16 vCPUs (AMD EPYC).", "single points in four functionals, with PBE0's charges and bond orders, in the DFT code, 2 runs (45 atoms): 1,206 to 1,442 s each on 16 vCPUs (AMD EPYC).", "PBE0-D3(BJ) relaxations and vibrations, in the DFT code, 2 runs (22 to 23 atoms): 94 to 3,343 s each on 8 vCPUs (AMD EPYC).", "single points in four functionals, with PBE0's charges and bond orders, in the DFT code, 4 runs (22 to 23 atoms): 58 to 1,435 s each on 8 vCPUs (AMD EPYC).", "PBE0-D3(BJ) single points of the two unrelaxed fragments, in the DFT code (23 atoms): 46 s on 16 vCPUs (AMD EPYC)."]}